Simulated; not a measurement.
{"formula": "Mg3GaN", "space_group": "Pm-3m", "property": "electric field gradients and quadrupole couplings", "method": {"name": "r²SCAN", "program": "dft", "known_error": "In our tests on 74 crystals, 83 quadrupole couplings of various elements lay typically 10% from the measured ones, and within 25% four times in five, though small ones can be far off."}, "notes": ["The gradients are for atoms at rest. Vzz is the tensor's principal value of largest size. A coupling is the size of eQVzz/h, for the isotope's tabulated quadrupole moment Q (Stone, IAEA, INDC(NDS)-0833, 2021)."], "structure": {"cell": {"a": 4.259}, "sites": [["Mg", "3c", 0, 0.5, 0.5], ["Ga", "1a", 0, 0, 0], ["N", "1b", 0.5, 0.5, 0.5]], "relaxed_in": "r²SCAN", "starting_structure": "a calculated one from the Open Quantum Materials Database"}, "values": {"sites": {"Mg": {"Vzz_1e21_V_per_m2": -3.74, "asymmetry": 0.0, "Vzz_axis": "along ⟨100⟩ (towards a neighbouring N)", "isotope": "25Mg", "quadrupole_coupling_size_MHz": 18.0, "highest_NQR_line_MHz": 5.4}, "Ga": {"Vzz_1e21_V_per_m2": 0.0}, "N": {"Vzz_1e21_V_per_m2": 0.0}}}, "ground_state": {"method": "r²SCAN", "program": "dft", "energy_above_hull_meV_per_atom": 91, "magnetic_order": "none"}, "notes_on_the_results": {"notes": ["Among the atoms of Mg, Vzz lies along 3 different directions."]}, "run_times": {"this_property": ["r²SCAN single point with electric field gradients, 2 runs (5 atoms): 8 s (2,916 k-points) and 11 s (5,324 k-points) on 4 vCPUs (AMD EPYC)."]}}